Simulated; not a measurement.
{"series": "Core levels after adsorption of the compounds MCp2 on bare Mo(110)", "what_changes": "the central atom M", "about": "These values are gathered from the members' own records, and the series may have further members that aren't given here. A pair of members is compared in the methods that have both. The methods disagree on it if two put it in opposite orders, each by more than any stated margin, and it's otherwise too close to tell if one is within that margin. Signs are counted likewise. A percentage is null where the mean size is within the margin. Agreement between methods doesn't show that they're right.", "quantities": [{"quantity": "shift of the named atom's line from the free molecule's, in eV", "methods_and_checks": ["Plane-wave PAW DFT in VASP 6.6.1, as the difference of total energies with and without a core hole, corrected on a surface for the hole's periodic images. Each functional takes the same structure, which r²SCAN+rVV10 in our DFT code relaxed, mostly from a learned potential's proposal. Each element's binding energies are tied to one measured line, so the functionals' agreement on their size shows little, and it's their changes between members that test them. The runs have a frozen core, and on our test molecules r²SCAN's 2p shifts of Al, Si, P and S were on average 6 to 7% larger than all-electron PySCF's, by up to 0.6 eV, and some metals' were off by as large a share or more. A small shift whose initial- and final-state parts nearly cancel can be off by a larger one. A member with unlike atoms of an element gives the sort that its note names. Unless the quantity names an element, that atom can be of another element from one member to the next, as the one that binds comes first. Outside metals each face has its own zero, its vacuum level, so a change of binding energy between faces includes that of their potentials, and spectra wouldn't show it as it stands. Members can differ in their site and coverage, and their own records have the known errors."], "members": [{"member": "MgCp2", "note": "2p3/2 of Mg in MgCp2, bonded to 4 C, and to 3 Mo of the surface; counted from free MgCp2's Mg bonded to 10 C; its own record has a doubt; its sort is unchecked against measurements", "r²SCAN": -2.24, "RPBE": -2.31, "PBEsol": -2.05}, {"member": "RuCp2", "note": "3d5/2 of Ru in RuCp2, bonded to 6 C, and to 4 Mo of the surface; counted from free RuCp2's Ru bonded to 10 C; its own record has a doubt; its sort is unchecked against measurements", "r²SCAN": -1.37, "RPBE": -1.45, "PBEsol": -1.22}], "agreement": {"margin": 0.1, "all methods": {"on_each_member's_sign": {"agree": 2, "disagree": 0}, "on_each_pair's_order": {"agree": 1, "disagree": 0}}, "RPBE against r²SCAN": {"on_each_member's_sign": {"agree": 2, "disagree": 0}, "on_each_pair's_order": {"agree": 1, "disagree": 0}, "mean_difference": -0.075, "mean_absolute_difference_as_percent_of_the_mean_size": 4.2, "mean_absolute_difference_in_changes_between_members_as_percent_of_their_mean_size": 1.1}, "PBEsol against r²SCAN": {"on_each_member's_sign": {"agree": 2, "disagree": 0}, "on_each_pair's_order": {"agree": 1, "disagree": 0}, "mean_difference": 0.17, "mean_absolute_difference_as_percent_of_the_mean_size": 9.4, "mean_absolute_difference_in_changes_between_members_as_percent_of_their_mean_size": 4.6}}}, {"quantity": "C 1s binding energy from the Fermi level, in eV", "methods_and_checks": ["Plane-wave PAW DFT in VASP 6.6.1, as the difference of total energies with and without a core hole, corrected on a surface for the hole's periodic images. Each functional takes the same structure, which r²SCAN+rVV10 in our DFT code relaxed, mostly from a learned potential's proposal. Each element's binding energies are tied to one measured line, so the functionals' agreement on their size shows little, and it's their changes between members that test them. The runs have a frozen core, and on our test molecules r²SCAN's 2p shifts of Al, Si, P and S were on average 6 to 7% larger than all-electron PySCF's, by up to 0.6 eV, and some metals' were off by as large a share or more. A small shift whose initial- and final-state parts nearly cancel can be off by a larger one. A member with unlike atoms of an element gives the sort that its note names. Unless the quantity names an element, that atom can be of another element from one member to the next, as the one that binds comes first. Outside metals each face has its own zero, its vacuum level, so a change of binding energy between faces includes that of their potentials, and spectra wouldn't show it as it stands. Members can differ in their site and coverage, and their own records have the known errors."], "members": [{"member": "MgCp2", "note": "1s of C in MgCp2, bonded to H and 2 C, and to 3 Mo of the surface; its own record has a doubt; its sort is unchecked against measurements", "r²SCAN": 284.94, "RPBE": 284.96, "PBEsol": 285.08}, {"member": "CoCp2", "note": "1s of C in CoCp2, bonded to H and 2 C, and to 3 Mo of the surface; its own record has a doubt; its sort is unchecked against measurements", "r²SCAN": 284.45, "RPBE": 284.5, "PBEsol": 284.63}, {"member": "NiCp2", "note": "1s of C in NiCp2, bonded to H and 2 C, and to 3 Mo of the surface; its own record has a doubt; its sort is unchecked against measurements", "r²SCAN": 284.44, "RPBE": 284.48, "PBEsol": 284.61}, {"member": "RuCp2", "note": "1s of C in RuCp2, bonded to H and 2 C, and to 2 Mo of the surface; its own record has a doubt; its sort is unchecked against measurements", "r²SCAN": 284.11, "RPBE": 284.18, "PBEsol": 284.31}], "agreement": {"margin": 0.1, "all methods": {"on_each_member's_sign": {"agree": 4, "disagree": 0}, "on_each_pair's_order": {"agree": 5, "disagree": 0, "too_close_to_tell": 1}}, "RPBE against r²SCAN": {"on_each_member's_sign": {"agree": 4, "disagree": 0}, "on_each_pair's_order": {"agree": 5, "disagree": 0, "too_close_to_tell": 1}, "mean_difference": 0.045, "mean_absolute_difference_as_percent_of_the_mean_size": 0.0, "mean_absolute_difference_in_changes_between_members_as_percent_of_their_mean_size": 6.4}, "PBEsol against r²SCAN": {"on_each_member's_sign": {"agree": 4, "disagree": 0}, "on_each_pair's_order": {"agree": 5, "disagree": 0, "too_close_to_tell": 1}, "mean_difference": 0.172, "mean_absolute_difference_as_percent_of_the_mean_size": 0.1, "mean_absolute_difference_in_changes_between_members_as_percent_of_their_mean_size": 7.6}}}, {"quantity": "shift from the substrate's own line, of a surface atom that the species has changed, in eV", "methods_and_checks": ["Plane-wave PAW DFT in VASP 6.6.1, as the difference of total energies with and without a core hole, corrected on a surface for the hole's periodic images. Each functional takes the same structure, which r²SCAN+rVV10 in our DFT code relaxed, mostly from a learned potential's proposal. Each element's binding energies are tied to one measured line, so the functionals' agreement on their size shows little, and it's their changes between members that test them. The runs have a frozen core, and on our test molecules r²SCAN's 2p shifts of Al, Si, P and S were on average 6 to 7% larger than all-electron PySCF's, by up to 0.6 eV, and some metals' were off by as large a share or more. A small shift whose initial- and final-state parts nearly cancel can be off by a larger one. A member with unlike atoms of an element gives the sort that its note names. Unless the quantity names an element, that atom can be of another element from one member to the next, as the one that binds comes first. Outside metals each face has its own zero, its vacuum level, so a change of binding energy between faces includes that of their potentials, and spectra wouldn't show it as it stands. Members can differ in their site and coverage, and their own records have the known errors."], "members": [{"member": "MgCp2", "note": "3d5/2 of surface Mo bonded to 10 Mo, and to 2 C and Mg of the species; its own record has a doubt; its sort is unchecked against measurements", "r²SCAN": -0.09, "RPBE": -0.1, "PBEsol": -0.1}, {"member": "CoCp2", "note": "3d5/2 of surface Mo bonded to 10 Mo, and to C of the species; its own record has a doubt; its sort is unchecked against measurements", "r²SCAN": -0.18, "RPBE": -0.21, "PBEsol": -0.21}, {"member": "NiCp2", "note": "3d5/2 of surface Mo bonded to 10 Mo, and to 2 C of the species; its own record has a doubt; its sort is unchecked against measurements", "r²SCAN": -0.11, "RPBE": -0.13, "PBEsol": -0.13}, {"member": "RuCp2", "note": "3d5/2 of surface Mo bonded to 10 Mo, and to 3 C of the species; its own record has a doubt; its sort is unchecked against measurements", "r²SCAN": -0.2, "RPBE": -0.2, "PBEsol": -0.2}], "agreement": {"margin": 0.1, "all methods": {"on_each_member's_sign": {"agree": 3, "disagree": 0, "too_close_to_tell": 1}, "on_each_pair's_order": {"agree": 0, "disagree": 0, "too_close_to_tell": 6}}, "RPBE against r²SCAN": {"on_each_member's_sign": {"agree": 3, "disagree": 0, "too_close_to_tell": 1}, "on_each_pair's_order": {"agree": 0, "disagree": 0, "too_close_to_tell": 6}, "mean_difference": -0.015, "mean_absolute_difference_as_percent_of_the_mean_size": 10.3, "mean_absolute_difference_in_changes_between_members_as_percent_of_their_mean_size": null}, "PBEsol against r²SCAN": {"on_each_member's_sign": {"agree": 3, "disagree": 0, "too_close_to_tell": 1}, "on_each_pair's_order": {"agree": 0, "disagree": 0, "too_close_to_tell": 6}, "mean_difference": -0.015, "mean_absolute_difference_as_percent_of_the_mean_size": 10.3, "mean_absolute_difference_in_changes_between_members_as_percent_of_their_mean_size": null}}}]}